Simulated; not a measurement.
{"formula": "AgAu2Zn2", "space_group": "C2/m", "property": "optical response and colour of a metal", "method": {"name": "r²SCAN", "program": "dft", "known_error": "In our tests on 21 metals, its reflectance near 633 nm missed the measured one by 4 percentage points in the median, but by 19 to 28 in copper, TiN and AuAl₂, and in an earlier test by 38 in VN."}, "notes": ["The spectrum is that of independent particles, without local fields or spin–orbit coupling. The free electrons' damping isn't calculated, but taken as 0.1 eV. The transitions between bands are smeared by 0.1 eV, and their lifetimes, which would smooth peaks and dips, are left out.", "A reflectance is a flat surface's at normal incidence, and the colour is that of its mirror reflection in daylight. They and ε are means over polarisations. The film is free-standing and has that mean ε, and the sunlight is AM1.5G. The sphere is far smaller than the wavelength, and a value for a range is a mean over photon energy.", "r²SCAN puts the filled d bands of Ag and Au too high, so any transitions from them begin too low, in a true metal by some tenths of an eV.", "The lowest plasmon is taken as the first energy at which ε₁ rises through zero with an ε₂ under 2, or under 5 if that zero is sharp."], "structure": {"cell": {"a": 8.555, "b": 4.081, "c": 5.978, "beta": 129.85}, "sites": [["Ag", "2a", 0, 0, 0], ["Au", "4i", 0.2098, 0, 0.6374], ["Zn", "4i", 0.4167, 0, 0.2199]], "relaxed_in": "r²SCAN", "starting_structure": "a calculated one from the Alexandria database"}, "values": {"unscreened_plasma_energy_of_free_electrons_eV": 8.23, "least_unscreened_plasma_energy_over_polarisations_eV": 7.26, "polarisation_of_plasmon_and_onset": "in the direction in which the crystal conducts best", "lowest_plasmon_eV": null, "interband_onset_eV": null, "reflectance_percent": {"450 nm": 68, "550 nm": 72, "633 nm": 78, "650 nm": 80}, "permittivity_at_633_nm": {"ε1": -16, "ε2": 10}, "interband_ε2": {"0.5 eV": 30, "0.75 eV": 43, "1 eV": 38, "1.25 eV": 27, "1.5 eV": 15, "2 eV": 9.7, "3 eV": 6.5, "5 eV": 4.1}, "plasmonic_quality_−ε1/ε2_at_633_nm": 1.6, "colour_CIELAB": {"L*": 88, "a*": 2, "b*": 4, "C*": 5}, "sunlight_absorbed_by_an_opaque_piece_percent": 20, "daylight_through_a_10_nm_film_percent": 32, "width_of_hyperbolic_range_eV": 0.0, "absorption_of_a_small_sphere_in_water_um2_per_um3": {"400 to 700 nm": 19, "700 to 1350 nm": 1.7}, "mean_interband_ε2_from_800_to_2500_nm": 32}, "ground_state": {"method": "r²SCAN", "program": "dft", "energy_above_hull_meV_per_atom": 26, "magnetic_order": "none"}, "notes_on_the_results": {"notes": ["The free electrons' plasma energy is 8.23 eV (9.1 at 14° from a, 8.2 along b and 7.3 at 54° from c). The plasmon is given for light polarised in the direction in which the crystal conducts best. That polarisation's ε₁ first rises through zero at 7.35 eV, but with an ε₂ of 3.0 that is too damped to count as a plasmon. With such a loss a zero counts only if its width is under a fifth of its energy, and this one's width is more than that energy. That polarisation has no plasmon up to 22 eV.", "Up to 8 eV, the mean ε₂ of the transitions between bands has a local peak of 43 at 0.8 eV. For light polarised in the direction in which the crystal conducts best, the ε₂ of the transitions between bands is already over 1 at 0.3 eV, the lowest energy that is looked at, so no onset is given.", "At 633 nm, depending on the polarisation, the reflectance runs from 77 to 80%, a contrast of 2 points by the unrounded values.", "The absorption of a small sphere of it in water has no strong, clear peak between 0.5 and 5 eV, but rises to 110 μm² per μm³ by 5 eV. The sphere's plasmon needs ε₁ near −3.5 and a small ε₂.", "From 6.96 eV to 7.22 eV, ε₁ is negative for one polarisation and positive for another, and that is the widest of several such stretches. But to count as hyperbolic it has to be larger in size than ε₂ in both, and no such range is 0.05 eV wide. Within that stretch it comes nearest at 7.08 eV, where ε is −0.24 + 3.3i nearly perpendicular to the ab plane and 0.04 + 3.4i along b."]}, "run_times": {"this_property": ["r²SCAN single point with independent-particle optics (5 atoms, 768 k-points, 384-point k-mesh for the optics, 67 bands, k·p interpolation between the k-points): 72 s on 4 vCPUs (AMD EPYC)."]}}